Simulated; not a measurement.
{"formula": "Ta2Co2Zn", "space_group": "P4/mbm", "property": "magnetic ground state among collinear orders", "method": {"name": "r²SCAN", "program": "dft", "known_error": "On metals of V to Ni other than oxides and halides in our tests, it told rightly whether a magnet has a net moment or is an antiferromagnet in 82 of 96, made strong magnets' net moments 14% too large on average, and gave moments to 13 of 22 that have no magnetic order. Its competing phases and elements may have used any of our builds. Put on one zero, their energies agreed within 0.13 meV per atom in nine of ten, but about one magnetic run in fifty ended in another state."}, "notes": ["The moments are spins alone, and a site's is that within a sphere whose radius is about 0.4 of its atom's shortest bond.", "The values with spin–orbit coupling rest on a further run, with no atom moved and the spins started along c. All the others leave it out.", "r²SCAN puts the magnetic metals Cr, Fe and Co too low in energy beside many of their compounds, so one that has been made can seem unstable, most of all where that element is among its competing phases.", "Plain r²SCAN's moments in the antiferromagnetic metals that we tested were about right where the measured ones are large, but 1 to 2 μB too high where those are about 2 μB or less. Plain r²SCAN also gives moments, small or large, to many metals that have no magnetic order."], "caution": "Some of these results are doubtful; see the notes after them.", "structure": {"cell": {"a": 6.897, "c": 2.988}, "sites": [["Ta", "4g", 0.1695, 0.6695, 0], ["Co", "4h", 0.371, 0.871, 0.5], ["Zn", "2b", 0, 0, 0.5]], "relaxed_in": "r²SCAN", "starting_structure": "a calculated one from the Alexandria database"}, "values": {"magnetic_order": "antiferromagnetic", "kind_of_order_is_decided_in_this_method": true, "net_moment_μB_per_formula_unit": 0.0, "site_moments_μB": {"Co": [0.74, -0.74]}, "with_spin_orbit": {"sizes_of_spin_moments_μB": {"Co": 0.73}}, "without_it_on_the_same_k_points": {"sizes_of_spin_moments_μB": {"Co": 0.74}}, "list_of_orders": [{"order": "the ground state's order (spins opposed in none of the Co–Co pairs at 2.50 Å, all at 3.83 Å and none at 5.41 Å)", "energy_meV_per_magnetic_atom": -25}, {"order": "spins opposed in all of the Co–Co pairs at 2.50 Å, half at 3.83 Å and none at 5.41 Å", "energy_meV_per_magnetic_atom": -19.4}, {"order": "spins opposed in all of the Co–Co pairs at 2.50 Å, half at 3.83 Å and all at 5.41 Å", "energy_meV_per_magnetic_atom": -14.0}, {"order": "spins opposed in none of the Co–Co pairs at 2.50 Å, half at 3.83 Å and all at 5.41 Å (0.5 μB on Co)", "energy_meV_per_magnetic_atom": -5.9}, {"order": "parallel spins (0.3 μB on Co)", "energy_meV_per_magnetic_atom": 0}]}, "ground_state": {"method": "r²SCAN", "program": "dft", "energy_above_hull_meV_per_atom": 107}, "notes_on_the_results": {"notes": ["By their coarse meshes of k-points, the list's energies can be several meV off.", "Spins are parallel out to 2.99 Å, and opposed in all of the Co–Co pairs at 3.83 Å and in none at 3.91 Å. The spins form (100) layers 1.8 Å apart, two up and two down.", "This is the lowest state found from 12 collinear starts. The list's distances and energies, per Co, are from rougher runs with fewer k-points, on the structure relaxed from parallel spins. With the two compared states relaxed and with the full k-points, this state lies 27 meV per Co below parallel spins. The list leaves out the state without moments, which lies at +5.5."]}}